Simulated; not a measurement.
{"formula": "La6WO12", "space_group": "R-3", "property": "point defect", "of": {"defect": "interstitial La"}, "method": {"name": "DD-RSH-CAM supercell at one k-point, with the atoms held where r²SCAN left them after a search in PBEsol, and corrected for its size", "program": "VASP 6.6.1, with our DFT code for the band gap and the permittivities, and pydefect 0.10.1 for the correction", "known_error": "This sort of defect wasn't checked systematically, but donors' levels deeper than 0.1 eV were 0.4 eV from measured ones on average, and anion vacancies' 0.2 eV."}, "notes": ["Charges from +3 to −1 were calculated, in a supercell of 57 atoms whose images lie 9.9 Å apart. There, at one mean-value k-point, away from Γ, VASP relaxed eleven defect structures with PBEsol, and then, with r²SCAN, the best at each charge that the defect held. A relaxation stops, often at its first step in the second functional, once it is predicted to gain under 4 meV more in the first or 8 meV in the second, and that gain is counted. One that runs out of steps may have up to 50 meV left. The size correction (after Kumagai and Oba) uses a static permittivity of 20 to 29 by axis.", "Where La has a partly filled d or f shell, its levels are less sure, since its structures and spins come from semilocal functionals, and a hybrid too can misplace such a shell.", "Each charge's spin was chosen at a k-point that splits degenerate levels, and in PBEsol unless another came close there, so a higher one may be the true one. Only its likeliest places were calculated, so a lower one may have been missed. Only the nearest neighbours are listed, so longer bonds may be left out.", "The remaining notes are on the crystal's structure and ground state.", "In a wide-gap oxide of Ti, V, Nb, Ta, Mo or W, the gap in r²SCAN is typically 0 to 15% below the measured edge of absorption, by our tests."], "caution": "Some of these results are doubtful; see the notes after them.", "structure": {"cell": {"a": 10.305, "c": 9.935}, "sites": [["La", "18f", 0.0477, 0.7916, 0.6487], ["W", "3a", 0, 0, 0], ["O", "18f", 0.0372, 0.8095, 0.4045], ["O", "18f", 0.04, 0.8649, 0.8937]], "relaxed_in": "r²SCAN", "starting_structure": "a calculated one from the Alexandria database"}, "values": {"host_band_gap_eV": 5.68, "stable_charges": null, "transition_levels": [{"charges": "+3/+2", "above_valence_band_eV": 3.55, "below_conduction_band_eV": 2.13}, {"charges": "+2/0", "above_valence_band_eV": null, "below_conduction_band_eV": null}]}, "ground_state": {"method": "r²SCAN", "program": "our DFT code", "energy_above_hull_meV_per_atom": 0, "magnetic_order": "none"}, "notes_on_the_results": {"notes": ["VASP then ran DD-RSH-CAM on four of the defect's structures and on the perfect cell, with the atoms held. Those are the states that were stable in r²SCAN or might become so, with any other spin that lay lowest in PBEsol but that neither of the two could hold, and the hybrid hasn't tested any other charge. The valence-band top is the perfect cell's highest level, moved by r²SCAN's step from its k-point to the true top, and the gap of 5.7 eV is DD-RSH-CAM's by our DFT code. These values leave out spin–orbit coupling, which narrows the ground state's gap by 0.10 eV. DD-RSH-CAM's share of exact exchange falls from 100% at short range to 23% at long range, which is the inverse of the crystal's electronic permittivity, and is half way between at 0.3 Å. Where a band edge is made of d levels whose shell isn't full, DD-RSH-CAM's gap can be far too wide: by 1 to 3 eV in the monoxides from MnO to NiO (Liu et al., 2020, J. Phys.: Condens. Matter 32, 015502). In our tests it is 0.7 eV too wide in TiO₂, whose shell is empty, and in LiCoO₂, whose cobalt has no moment, it is 6.5 eV where HSE06 gives 4.2.", "At a charge of +1 it was run only without spin, between two states that have spin. So a lower state there may have been missed, and the level that skips it isn't settled.", "As the Fermi level rises through the gap, the defect's charge seems to go from +3 to +2, then 0. (+3/+2) lies 3.55 eV above the valence-band top and 2.13 eV below the conduction-band bottom. (+2/0) isn't settled, and came out 3.97 eV above the valence-band top and 1.71 eV below the conduction-band bottom. It takes more than one electron at once (negative U), and there the charge +1 lies 0.19 eV higher. No negative state was found to be stable in the gap.", "Counting from the valence-band top, the study from r²SCAN's energies, in HSE06's gap of 4.6 eV, has (+3/+2) at 3.06 eV; (+2/0) at 3.36 eV. That puts (+3/+2) 1.51 eV and (+2/0) 1.21 eV below HSE06's conduction-band bottom.", "At a charge of +3, it has 6 O at 2.38 Å. At a charge of +2, with one unpaired electron and 78% of the atoms' spin on one W, it has 6 O at 2.36 to 2.43 Å. At a charge of 0, with one unpaired electron and 84% of the atoms' spin on one W, it has 6 O at 2.27 to 2.76 Å, and one W atom has moved 1.2 Å away from it."]}, "run_times": {"this_property": ["Our DFT code, r²SCAN DFPT permittivity and Born charges with their ground state (19 atoms, 54 k-points, further k-points of its own for the field's response): 17 s on 16 vCPUs (AMD EPYC).", "Our DFT code, RPA@r²SCAN dielectric matrix at one q-point with its ground state (19 atoms, 4 k-points, 1,271 empty bands, 150 eV screening cutoff): 29 s on 16 vCPUs (AMD EPYC).", "Our DFT code, DD-RSH-CAM single point (19 atoms, 3×3×3 k-mesh): 50 s on 16 vCPUs (AMD EPYC).", "Our DFT code, DD-RSH-CAM's screened stand-in single point with band energies (19 atoms, 3×3×3 k-mesh, bands at 3 k-points): 96 s on 16 vCPUs (AMD EPYC).", "Our DFT code, r²SCAN single point (19 atoms, 54 k-points): 10 s on 4 vCPUs (AMD EPYC).", "Our DFT code, HSE06 single point with band energies (19 atoms, 3×3×3 k-mesh, bands at 3 k-points): 98 s on 16 vCPUs (AMD EPYC).", "Our DFT code, r²SCAN single point with band energies (19 atoms, 81 k-points, bands at 4 k-points): 17 s on 4 vCPUs (AMD EPYC).", "Our DFT code, r²SCAN DFPT Γ-point phonons, permittivity and Born charges with their ground state (19 atoms, 54 k-points, further k-points of its own for the field's response): 55 s on 16 vCPUs (AMD EPYC).", "pydefect, finite-size charge corrections, 16 runs: 2 to 4 s each on 4 vCPUs, summing to 45 s.", "Its runs, timed or not, include those on the perfect crystal, and the semilocal search for the defect's structures."]}}